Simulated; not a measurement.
{"formula": "Sr2C3", "space_group": "Fdd2", "property": "Pockels effect", "method": {"name": "r²SCAN perturbation theory for χ⁽²⁾, the Raman tensors, the Born charges and the vibrations at Γ, in a clamped cell at 0 K and at low optical frequency", "program": "The DFT code, with our own scripts for combining those by Veithen, Gonze and Ghosez's formula", "known_error": "In our tests on three crystals whose gaps in r²SCAN are under 1.5 eV, CdSe's r was 0.9 times the measured one, GaAs's 1.4 times, and CuCl's had the wrong sign."}, "notes": ["r is in Voigt's notation, with x, y and z along a, b and c. Symmetry gives the entries that aren't listed, and all change sign in the inverted crystal.", "Each largest value is over all polarisations of the light and directions of the field. The field's sense, which isn't given, is the one that makes r positive, and its parts' signs follow that.", "A field E changes the refractive index n by −n³rE/2.", "The remaining notes are on the crystal's structure and ground state.", "The gap in r²SCAN is typically 20 to 30% too narrow, by our tests."], "caution": "The crystal's structure or ground state is in some doubt; see the notes after the results.", "values": {"largest_r_pm_per_V": 4.38, "largest_n3r_pm_per_V": 52.8, "largest_n3r_over_the_permittivity_along_the_field_pm_per_V": 5.0, "of_the_largest_r": {"light_polarised": "at θ = 31° from z and φ = 90° from x", "field": "at θ = 32° from z and φ = 90° from x", "electrons_part_pm_per_V": 3.79, "ions_part_pm_per_V": 0.59, "clamped_permittivity_along_the_field": 10.5, "vibrations_that_give_most": [{"frequency_cm-1": 253, "part_pm_per_V": 0.55, "kinetic_energy": "90% on C and 10% on Sr"}, {"frequency_cm-1": 223, "part_pm_per_V": -0.32, "kinetic_energy": "92% on C"}, {"frequency_cm-1": 275, "part_pm_per_V": 0.24, "kinetic_energy": "85% on C and 15% on Sr"}]}, "of_the_largest_n3r": {"light_polarised": "at θ = 43° from z and φ = 90° from x", "field": "at θ = 39° from z and φ = 90° from x", "refractive_index": 2.316, "r_pm_per_V": 4.25, "electrons_part_pm_per_V": 3.91, "ions_part_pm_per_V": 0.33, "vibrations_that_give_most": [{"frequency_cm-1": 253, "part_pm_per_V": 1.18, "kinetic_energy": "90% on C and 10% on Sr"}, {"frequency_cm-1": 274, "part_pm_per_V": -0.96, "kinetic_energy": "91% on C"}]}, "r_pm_per_V": {"r33": 4.18, "r42": 2.66, "r23": 2.35, "r13": 1.75, "r51": 0.99}, "electrons_parts_pm_per_V": {"r33": 3.13, "r42": 2.84, "r23": 2.33, "r13": 0.45, "r51": 0.68}, "ions_parts_pm_per_V": {"r33": 1.06, "r42": -0.18, "r23": 0.03, "r13": 1.3, "r51": 0.31}, "refractive_indices_for_light_polarised": {"along a": 2.731, "along b": 2.446, "along c": 2.215}}, "structure": {"cell": {"a": 10.447, "b": 17.592, "c": 4.109}, "sites": [["Sr", "16b", 0.1092, 0.1886, 0], ["C", "8a", 0, 0, 0.2448], ["C", "16b", 0.1037, 0.0438, 0.2431]], "relaxed_in": "r²SCAN", "starting_structure": "a guess, made by putting other elements into another crystal's structure, and relaxing or resizing it with learned potentials"}, "ground_state": {"method": "r²SCAN", "program": "dft", "energy_above_hull_meV_per_atom": 22, "magnetic_order": "none"}, "notes_on_the_results": {"notes": ["The electrons' response keeps r²SCAN's own gap, which is about 1.5 eV on its k-mesh, though a mesh can miss the band edges. The cell is clamped, as above its acoustic resonances, so the part that a piezoelectric strain adds is left out.", "The ratio of n³r to the clamped permittivity along the field is largest for about the same light and field as n³r. That permittivity is 10.5.", "The remaining notes are on the crystal's structure and ground state.", "In a separate calculation of its elastic constants at 0 K, a strain lowered the structure's energy, so it came out mechanically unstable. These values are for it undistorted.", "The crystal lies 22 meV per atom above another structure of this formula, one from our own calculations in space group C2/m."]}, "run_times": {"this_property": ["r²SCAN DFPT Raman tensors and χ⁽²⁾ with their ground state (10 atoms, 81 k-points, further k-points of its own for the field's response): 49 s on 16 vCPUs (AMD EPYC).", "r²SCAN DFPT Γ-point phonons, permittivity and Born charges with their ground state (10 atoms, 80 k-points, further k-points of its own for the field's response): 31 s on 16 vCPUs (Intel Xeon).", "Together these used 21 vCPU-minutes."]}}